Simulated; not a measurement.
{"formula": "MgHf2O5", "space_group": "Cmcm", "property": "point defect", "of": {"defect": "Mg on Hf's site"}, "method": {"name": "HSE06 supercell at one k-point, with the atoms held where r²SCAN left them after a search in PBEsol, and corrected for its size", "program": "VASP 6.6.1, with our DFT code for the band gap and the permittivities, and pydefect 0.10.1 for the correction", "known_error": "This sort of defect wasn't checked systematically, but donors' levels deeper than 0.1 eV were 0.3 eV from measured ones on average, and anion vacancies' 0.5 eV."}, "notes": ["Charges from +2 to −2 were calculated, in a supercell of 80 atoms whose images lie 10.3 Å apart. There, at one mean-value k-point, away from Γ, VASP relaxed 18 defect structures with PBEsol, and then, with r²SCAN, the best at each charge that the defect held. A relaxation stops, often at its first step in the second functional, once it is predicted to gain under 4 meV more in the first or 8 meV in the second, and that gain is counted. One that runs out of steps may have up to 50 meV left. The size correction (after Kumagai and Oba) uses a static permittivity of 11.0 to 13.0 by axis.", "VASP then ran HSE06 on four of the defect's structures and on the perfect cell, with the atoms held. Those are the states that were stable in r²SCAN or might become so, and the hybrid hasn't tested any other charge. The valence-band top is the perfect cell's highest level, moved by r²SCAN's step from its k-point to the true top, and the gap of 6.5 eV is HSE06's by our DFT code. These values leave out spin–orbit coupling, which hardly changes the ground state's gap.", "This Mg has no valence electron left to give once the defect's charge is −2, so at 0 the further holes are on the host's atoms. Only the nearest neighbours are listed, so longer bonds may be left out.", "The remaining notes are on the crystal's structure and ground state.", "The gap in r²SCAN is typically 20 to 30% too narrow, by our tests."], "caution": "Some of these results are doubtful; see the notes after them.", "structure": {"cell": {"a": 3.953, "b": 10.297, "c": 10.407}, "sites": [["Mg", "4c", 0, 0.1854, 0.25], ["Hf", "8f", 0, 0.1369, 0.5684], ["O", "4c", 0, 0.7717, 0.25], ["O", "8f", 0, 0.0491, 0.1136], ["O", "8f", 0, 0.3063, 0.0672]], "relaxed_in": "r²SCAN", "starting_structure": "a guess, made by putting other elements into another crystal's structure, and relaxing or resizing it with learned potentials"}, "values": {"host_band_gap_eV": 6.45, "stable_charges": null, "transition_levels": [{"charges": "+1/0", "above_valence_band_eV": null, "below_conduction_band_eV": null}, {"charges": "0/-2", "above_valence_band_eV": 1.98, "below_conduction_band_eV": 4.47}]}, "ground_state": {"method": "r²SCAN", "program": "our DFT code", "energy_above_hull_meV_per_atom": 42, "magnetic_order": "none"}, "notes_on_the_results": {"notes": ["The study in r²SCAN has these doubts. At a charge of +1, but for the move of the valence-band top to HSE06's, holes are bound hardly more deeply than in the perfect crystal, if at all, and may lie on the host. So that charge isn't counted. Whether a charge more positive than 0 is stable isn't known, since that turns on an energy that this method can't give. The hybrid ran only on its structures, so a level beside a charge of +1 isn't settled here either.", "As the Fermi level rises through the gap, the defect's charge seems to go from +1 to 0, then −2. (+1/0) isn't settled, and came out 0.94 eV above the valence-band top and 5.51 eV below the conduction-band bottom. (0/−2) lies 1.98 eV above the valence-band top and 4.47 eV below the conduction-band bottom. It takes more than one electron at once (negative U), and there the charge −1 lies 0.16 eV higher.", "Counting from the valence-band top, the study from r²SCAN's energies, in the same gap, has (+1/0) at 0.99 eV; (0/−1) at 1.77 eV; (−1/−2) at 1.87 eV. Not all of that study's levels are settled.", "At a charge of −2, it has 6 O at 2.00 to 2.40 Å, where Hf had 6 O at 1.97 to 2.24 Å. At a charge of 0, it has 5 O at 1.93 to 2.07 Å, where Hf had 6 O at 1.97 to 2.24 Å (of which 1 O is now 2.72 Å away), and lies 0.5 Å off the site, and one O atom has moved 1.2 Å off its site, and two O have formed a bond of 1.54 Å. At a charge of +1, with one unpaired electron and 89% of the atoms' spin on two O, it has 5 O at 1.92 to 2.02 Å, where Hf had 6 O at 1.97 to 2.24 Å (of which 1 O is now 2.83 Å away), and lies 0.6 Å off the site, and one O atom has moved 1.4 Å off its site, and two O have formed a bond of 1.39 Å.", "At a charge of +1, HSE06 leaves a force of 2.2 eV/Å, net of any in the perfect cell, on an atom, so that state might gain up to some tenths of an eV by relaxing.", "HSE06 often makes so wide a gap too narrow, by a few tenths of an eV or, in the widest, by over 2 eV, so levels may lie further from one edge or both than is given, and one just inside the true gap may be missed."]}, "run_times": {"this_property": ["Our DFT code, r²SCAN single point (16 atoms, 48 k-points): 11 s on 4 vCPUs (AMD EPYC).", "Our DFT code, HSE06 single point with band energies (16 atoms, 24 k-points, bands at 2 k-points): 48 s on 16 vCPUs (AMD EPYC).", "Our DFT code, r²SCAN single point with band energies (16 atoms, 96 k-points, bands at 4 k-points): 11 s on 4 vCPUs (AMD EPYC).", "Our DFT code, r²SCAN DFPT Γ-point phonons, permittivity and Born charges with their ground state (16 atoms, 48 k-points, further k-points of its own for the field's response): 34 s on 16 vCPUs (AMD EPYC).", "pydefect, finite-size charge corrections, 20 runs: 2 to 3 s each on 4 vCPUs (AMD EPYC), summing to 55 s.", "Its runs, timed or not, include those on the perfect crystal, and the semilocal search for the defect's structures."]}}